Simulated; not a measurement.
{"formula": "BaAg2TiSe3S", "space_group": "P1", "property": "surface energy and band edges", "of": {"face": "(1 -2 0)", "terminations": ["BaTi, with Se at 0.18 Å beneath it as cut", "Ag, with AgS at 1.69 Å beneath it as cut"]}, "method": {"name": "r²SCAN+rVV10 on a slab", "program": "dft"}, "notes": ["The cut breaks 6.1 Ag–Se (2.60 to 2.89 Å), 4.6 Ba–Se (3.36 to 3.42 Å), 1.5 Ba–S (3.47 Å) and 1.5 Ti–Se (2.40 Å) bonds per nm², besides 1.5 Ag–Ti (3.11 Å) contacts, for the two new faces together.", "The slab's two sides differ, so its energy and stress are their means, and any pair of numbers is in the order of the terminations.", "The slab is bare and stoichiometric. A learned potential (PET-OMat) chose its cut.", "The remaining notes are on the crystal's structure and ground state.", "r²SCAN+rVV10 puts Cu's and Ag's filled d levels too high, so such a compound's gap is typically 0.6 to 1.1 eV too narrow, and can close."], "caution": "Some of these results are doubtful; see the notes after them.", "values": {"mean_surface_energy_J_per_m2": null, "ionisation_energy_eV": null, "electron_affinity_eV": null}, "structure": {"cell": {"a": 6.347, "b": 6.48, "c": 6.613, "alpha": 100.71, "beta": 117.88, "gamma": 108.89}, "sites": [["Ag", "1a", 0, 0, 0], ["Ag", "1a", -0.0016, 0.2617, 0.3967], ["Ba", "1a", 0.4506, 0.6721, 0.1869], ["Ti", "1a", 0.5043, 0.1994, 0.7083], ["Se", "1a", 0.0937, 0.8531, 0.358], ["Se", "1a", 0.5107, 0.1739, 0.0706], ["Se", "1a", 0.5063, 0.5663, 0.6892], ["S", "1a", 0.8647, 0.2025, 0.7171]], "relaxed_in": "r²SCAN+rVV10", "starting_structure": "a calculated one from the Open Quantum Materials Database", "slab": {"atoms": 48, "thickness_A": 19.0, "surface_cell": {"a": 6.61, "b": 9.96, "gamma": 87.0}}}, "ground_state": {"method": "r²SCAN+rVV10", "program": "dft", "energy_above_hull_meV_per_atom": 47, "magnetic_order": "none"}, "notes_on_the_results": {"notes": ["As cut, the slab seems to have an electric field inside, from a polar cut or from charge that passes between its sides, and it wasn't relaxed. Another termination of this face needn't have one. Such a field tilts a slab's levels, and makes its energy depend on its thickness. So its figures are unreliable, and none is given as a value.", "The remaining notes are on the crystal's structure and ground state.", "The crystal's relaxation moved far from the starting structure."], "on_the_method": {"known_error": "None applies, since it gives no value."}}, "run_times": {"this_property": ["The learned potential PET-OMat, first guess at the structure, which DFT may not use (8 atoms): 8 s on 4 vCPUs (Intel Xeon).", "The learned potential PET-OMat, screening and relaxations of candidate slabs, 6 runs (at most 128 atoms): from 51 s (1 face) to 3.0 min (12 faces) on 16 vCPUs (Intel Xeon), summing to 7.9 min.", "r²SCAN+rVV10 single point, 33 runs: from 7 s (8 atoms, 175 k-points) to 8.6 min (96 atoms, 30 k-points, cell with vacuum) on 16 vCPUs, summing to 61 min.", "r²SCAN+rVV10 relaxation in a fixed cell, 3 runs (cell with vacuum): from 73 s (48 atoms, 9 k-points, 7 steps) to 2.3 min (64 atoms, 9 k-points, 8 steps) on 16 vCPUs (AMD EPYC), summing to 4.9 min.", "r²SCAN+rVV10 single point with band energies, 2 runs: 7 s (8 atoms, 5×5×5 k-mesh, bands at 1 k-point) and 2.6 min (64 atoms, 12 k-points, bands at 17 k-points, cell with vacuum) on 16 vCPUs (AMD EPYC).", "r²SCAN+rVV10 single point with band energies (8 atoms, 80 k-points, bands at 1 k-point): 12 s on 4 vCPUs (AMD EPYC).", "HSE06 single point with band energies (8 atoms, 80 k-points, bands at 2 k-points): 30 s on 16 vCPUs (AMD EPYC).", "Together these used 21 vCPU-hours.", "These runs were for 9 cuts of its faces together."]}}